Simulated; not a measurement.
{"formula": "SrCa3V4O12", "space_group": "Pm", "property": "piezoelectric response", "method": {"name": "r²SCAN+U (U = 1 eV on V), from the Berry phases and stresses of strained cells, the Born charges and the vibrations at Γ, at 0 K, with those charges from Berry phases, and with the electronic permittivity in HSE06, in its magnetic order", "program": "dft", "known_error": "In our tests of r²SCAN on three crystals like wurtzite, d₃₃ was 2 to 20% from the measured one, and a soft crystal's coefficients, or those whose electrons' and atoms' parts largely cancel, can be much further off; none of those tests was on a magnet."}, "notes": ["Perturbation theory here doesn't take r²SCAN with spin, so the electronic permittivity, on which k² and g rest in part, is HSE06's. In our tests HSE06's electronic permittivity was 5% below the measured one in MnO, and 7 to 25% below PBEsol+U's in four oxides.", "The coefficients are the independent ones of one domain, in Voigt's notation, with x along a and y in the plane of a and b. e is for a held strain, and d for a free crystal. Both change sign in the inverted crystal.", "The remaining notes are on the crystal's structure and ground state.", "r²SCAN+U can choose the wrong magnetic order, or give one to a crystal that really has none.", "A U can give moments to a compound with one d electron that really has none, as it does the metal SrVO₃, and VO₂, whose ions really pair."], "values": {"largest_longitudinal_e_C_per_m2": 1.92, "largest_longitudinal_d_pC_per_N": 7.6, "largest_shear_d_pC_per_N": 11.9, "size_of_hydrostatic_d_pC_per_N": 3.1, "largest_longitudinal_g_mV_m_per_N": 12.6, "largest_thickness_coupling_k2_percent": 1.9, "largest_shear_thickness_coupling_k2_percent": 2.4, "largest_clamped_film_e31f_C_per_m2": 1.37, "largest_harvesting_figure_GPa": 3.2, "e_C_per_m2": {"e11": 0.52, "e12": 0.38, "e13": 0.12, "e15": 1.36, "e24": 0.05, "e26": 0.03, "e31": 1.48, "e32": -0.33, "e33": 0.4, "e35": -0.17}, "d_pC_per_N": {"d11": 1.5, "d12": 0.9, "d13": -0.6, "d15": 11.5, "d24": 0.6, "d26": 0.3, "d31": 7.0, "d32": -4.9, "d33": 0.4, "d35": -1.5}, "elastic_constants_GPa": {"C11": 303, "C12": 137, "C13": 120, "C22": 271, "C23": 116, "C33": 308, "C44": 93.3, "C55": 117, "C66": 110, "C15": 0.4, "C25": 0.6, "C35": 1.2, "C46": -0.8}}, "structure": {"cell": {"a": 5.313, "b": 7.741, "c": 5.336, "beta": 90.1}, "sites": [["Sr", "1a", 0.0023, 0, -0.0004], ["Ca", "1a", 0.491, 0, 0.5027], ["Ca", "1b", 0.0506, 0.5, 0.0054], ["Ca", "1b", 0.5456, 0.5, 0.5043], ["V", "2c", 0.0192, 0.2525, 0.5052], ["V", "2c", 0.5206, 0.2531, 0.0031], ["O", "1a", 0.042, 0, 0.463], ["O", "1a", 0.5144, 0, 0.0616], ["O", "1b", 0.518, 0.5, 0.9422], ["O", "1b", 0.9982, 0.5, 0.562], ["O", "2c", 0.2447, 0.2346, 0.7909], ["O", "2c", 0.294, 0.2843, 0.2927], ["O", "2c", 0.738, 0.2193, 0.7022], ["O", "2c", 0.7968, 0.2789, 0.2058]], "relaxed_in": "r²SCAN+U (U = 1 eV on V)", "starting_structure": "a calculated one from the Materials Project"}, "ground_state": {"method": "r²SCAN+U", "program": "dft", "energy_above_hull_meV_per_atom": 20, "magnetic_order": "antiferromagnetic"}, "notes_on_the_results": {"notes": ["The longitudinal e is largest in size along (x, y, z) = (0.84, 0.00, 0.54), at +1.92 C/m². Of that, −0.02 comes from the electrons with the atoms held, and +1.94 from the atoms' shifts.", "A plate's most nearly longitudinal thickness vibration has a coupling k² of up to 1.9%, with the plate's normal along (x, y, z) = (0.85, 0.00, 0.53). Along it, the static permittivity with the cell held is 66.3, and the stiffness against stretching is 326 GPa. A shear thickness vibration's k² is up to 2.4%, with the normal along (x, y, z) = (−1.00, 0.00, 0.06). Its motion is along (x, y, z) = (0.07, 0.00, 1.00), with an e of 1.38 C/m² in size and a stiffness at zero field of 117 GPa. The static permittivity along that normal is 76.2.", "In a film that its substrate holds in the plane, the transverse coefficient e₃₁,f, which is the charge on its faces for a stretch in the plane, is up to 1.37 C/m² in size, with the film's normal along (x, y, z) = (0.10, 0.00, 1.00). With that normal, e₃₁,f is +1.37 C/m² for a stretch along (x, y, z) = (1.00, 0.00, −0.10), against −0.44 for one across that. Of the +1.37, +0.01 comes from the electrons with the atoms held, and +1.36 from the atoms' shifts, to which the vibration at 100 cm⁻¹ (61% O and 33% Ca, by kinetic energy) gives +0.93. The harvesting figure e₃₁,f²/ε is up to 3.2 GPa, with the normal along (x, y, z) = (0.11, 0.00, 0.99), where the film's relative permittivity is 67.1.", "In size, the largest longitudinal d is 7.6 pC/N, along (x, y, z) = (0.85, 0.00, 0.53). The largest voltage coefficient g of a plate with electrodes on its faces, which is d over the free crystal's permittivity, both along its normal, is 12.6 mV m/N, along (x, y, z) = (0.83, 0.00, 0.55). The largest shear coefficient of any cut is 11.9 pC/N in size, with the field along (x, y, z) = (0.04, 0.00, 1.00), and the shear in the plane normal to the field. The hydrostatic coefficient, which is the polarisation that an equal pressure on all sides gives, is 3.1 pC/N in size.", "A comparison in PBEsol, with a U of 2.4 eV on V, on the crystal relaxed again, gave no result. Under a small strain the magnetic atoms' orbitals changed their filling, so the response couldn't be followed. That relaxation, and any run in PBEsol with phonons or Berry phases, count in this record's times, but not in its values."]}, "run_times": {"this_property": ["r²SCAN+U finite-difference Γ-point phonons with their ground state (20 atoms, 200 k-points, spin-polarised): 2.2 h on 16 vCPUs (Intel Xeon).", "r²SCAN+U single point with Berry-phase polarisation, 78 runs (20 atoms, spin-polarised): from 56 s to 4.8 min (both of those: 245 k-points) on 16 vCPUs, summing to 2.5 h.", "HSE06 single point (20 atoms, 36 k-points, spin-polarised): 20 min on 16 vCPUs (Intel Xeon).", "HSE06 DFPT permittivity and Born charges with their ground state (20 atoms, 36 k-points, further k-points of its own for the field's response, spin-polarised): 11 min on 32 vCPUs (Intel Xeon).", "PBEsol+U single point, 4 runs (20 atoms, spin-polarised): from 22 s to 49 s (both of those: 36 k-points) on 4 vCPUs (Intel Xeon), summing to 2.0 min.", "PBEsol+U single point, 2 runs (20 atoms, spin-polarised): 65 s (200 k-points) and 66 s (192 k-points) on 16 vCPUs (Intel Xeon).", "PBEsol+U search for the lowest filling of the orbitals, 2 runs (20 atoms, 12 k-points, spin-polarised, light settings): 32 to 66 s each on 4 vCPUs (Intel Xeon).", "PBEsol+U relaxation (20 atoms, 90 k-points, spin-polarised, 7 steps): 2.5 min on 16 vCPUs (Intel Xeon).", "PBEsol+U single point with band energies, 3 runs (20 atoms, 200 k-points, spin-polarised): from 49 s (bands at 30 k-points) to 2.5 min (bands at 51 k-points) on 16 vCPUs (Intel Xeon), summing to 5.0 min.", "PBEsol+U DFPT Γ-point phonons, permittivity and Born charges with their ground state (20 atoms, 200 k-points, further k-points of its own for the field's response, spin-polarised): 30 min on 16 vCPUs (Intel Xeon).", "PBEsol+U single point with Berry-phase polarisation, 7 runs (20 atoms, 486 k-points, spin-polarised): 1.8 to 3.0 min each on 16 vCPUs (Intel Xeon), summing to 17 min.", "Together these used 101 vCPU-hours."]}}